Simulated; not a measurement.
{"formula": "La3BeTiS7", "space_group": "P6_3", "property": "vacancy", "of": {"defect": "Be vacancy", "charge": 0}, "method": {"name": "r²SCAN supercell, relaxed in a fixed cell", "program": "dft", "known_error": "In 25 pure metals the vacancy's energy was 0.3 eV from the measured one on average and up to 1.1 eV off, and five vacancies other than O's in compounds with a gap were 0.2 to 1.1 eV too low; no alloy or metallic compound was checked, and of magnetic compounds only two oxides, whose O vacancies were 0.3 and 0.9 eV too high."}, "notes": ["Only the neutral defect was calculated, though in a crystal with a gap a charged one may cost less.", "The remaining notes are on the crystal's structure and ground state.", "r²SCAN can choose the wrong magnetic order, or give one to a crystal that really has none."], "caution": "The crystal's structure or ground state is in some doubt; see the notes after the results.", "structure": {"cell": {"a": 10.312, "c": 5.852}, "sites": [["La", "6c", 0.1368, 0.3916, 0], ["Be", "2b", "1/3", "2/3", 0.4119], ["Ti", "2a", 0, 0, 0.2741], ["S", "2b", "1/3", "2/3", 0.7673], ["S", "6c", 0.0771, 0.2232, 0.527], ["S", "6c", 0.115, 0.597, 0.2834]], "relaxed_in": "r²SCAN", "starting_structure": "a calculated one from the Materials Project"}, "values": {"formation_energy_with_its_atom_put_in_its_element_eV": null, "element_as": null, "change_of_net_moment_muB": null}, "ground_state": {"method": "r²SCAN", "program": "dft", "energy_above_hull_meV_per_atom": 33, "magnetic_order": "antiferromagnetic", "kind_of_order_is_decided_in_this_method": false}, "notes_on_the_results": {"notes": ["Its energy isn't settled. It changes the moments of atoms over 5.4 Å away by up to 0.4 μB, so the supercell has left the crystal's magnetic state. In a supercell of 96 atoms that repeats every 11.7 Å, the calculation gave 2.96 eV for the vacancy, against hcp Be (space group P6_3/mmc). A lone vacancy's energy in this crystal may be very different, so nothing here counts as a value. A learned potential (PET-OMat) gave DFT its first guess. Four further starting structures for DFT had a new bond between two of the vacancy's anions. Those gave no clearly lower form.", "The remaining notes are on the crystal's structure and ground state.", "The magnetic order is undecided, since the states that were compared may fill their orbitals differently.", "In its magnetic order, a distortion shifts atoms by up to 0.01 Å, which is averaged out in the structure that is given.", "Calculated moments can open a gap as narrow as this crystal's in one that is really a metal, as r²SCAN's do in TaSe₂, though a real gap may also be wider."]}, "run_times": {"this_property": ["The learned potential PET-OMat, relaxations of a supercell with a vacancy (95 atoms, 1 defect position): 45 s on 16 vCPUs (AMD EPYC).", "r²SCAN relaxation in a fixed cell, 10 runs (9 k-points, spin-polarised): from 3.8 min (95 atoms, 4 steps) to 18 min (96 atoms, 9 steps) on 16 vCPUs (AMD EPYC), summing to 94 min.", "r²SCAN single point, 11 runs (spin-polarised): from 42 s (48 atoms, 18 k-points) to 15 min (96 atoms, 24 k-points) on 16 vCPUs (AMD EPYC), summing to 46 min.", "Together these used 37 vCPU-hours.", "Its runs, timed or not, include those on the perfect crystal, but not any shared ones behind its element's energy."]}}